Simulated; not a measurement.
{"formula": "Ba9In3N2", "space_group": "P6_3/mmc", "property": "orbital make-up of the electronic states", "method": {"name": "r²SCAN, with Löwdin's projections of the states", "program": "our DFT code", "known_error": "In our tests on 61 crystals, our DFT code and VASP agreed within 0.05 eV on a centre and 1 point on a share nine times in ten, but another choice of orbitals often changes a share by 10 to 60% of itself, and typically moves a centre by 0.1 eV, or by 0.3 for an early metal's d and 0.7 for a metal's p."}, "notes": ["Our DFT code projects the states on free atoms' orbitals, made orthogonal by Löwdin's method, and our own script averages over energy, so counts and shares are approximate.", "A shell's centre is the mean energy of the middle 80% of its filled states, over all its element's atoms, and its marks are the means around their 10% and 90% points. Its count includes its share of the bonds, so a formally empty shell has one too.", "What a shell has below the lowest energy that is counted, as in the 2s bands of N, O and F, is left out, so its count can be short.", "Energies are from the Fermi level, and states are counted down to −12 eV, or −17 for Ba 5p and In 5s. A shell may have gaps between its marks, so its centre is a mean and needn't be a level. Weight in a distant band can pull a mark far out, and the centre too.", "Densities of states are of both spins, and are converged to about 5%, except beside narrow peaks and in dips. Those at the Fermi level are averaged over about 0.1 eV, so beside a steep edge they take in its tail.", "The rest of the states lies in shells that aren't named, such as most elements' outer s, or in no orbital, as between the atoms. Most metals' empty p shells aren't projected on, so their neighbours' counts and shares take in part of that weight.", "The empty d shell of Ba is projected on for the shares, and not for the counts.", "The d shell of Ba is wide enough to take in part of the neighbours' states, so its weight at the Fermi level can be too high.", "These states are calculated without spin–orbit coupling, which would split Ba 5p and In 5p.", "The remaining notes are on the crystal's structure and ground state.", "r²SCAN can give a metal moments that are too large, or that the real one lacks, and can choose the wrong order."], "caution": "The crystal's structure or ground state is in some doubt; see the notes after the results.", "values": {"filled_shells": {"Ba 5p": {"electrons_per_atom": 6.0, "centre_eV": -14.06, "lower_mark_eV": -14.7, "upper_mark_eV": -13.5}, "In 5s": {"electrons_per_atom": 1.7, "centre_eV": -4.7, "lower_mark_eV": -5.3, "upper_mark_eV": -4.0}, "In 5p": {"electrons_per_atom": 3.1, "centre_eV": -0.61, "lower_mark_eV": -1.3, "upper_mark_eV": -0.1}, "N 2p": {"electrons_per_atom": 4.7, "centre_eV": -2.13, "lower_mark_eV": -2.4, "upper_mark_eV": -1.7}}, "states_at_the_fermi_level_per_eV_per_atom": 0.64, "mean_states_per_eV_per_atom_in_ranges_from_the_fermi_level": {"−1.5 to 0 eV": 0.7, "−0.3 to 0 eV": 0.93, "0 to 0.3 eV": 0.6, "0 to 1.5 eV": 0.73}, "shares_at_the_fermi_level_percent": {"Ba 5d": 44, "In 5p": 44, "N 2p": 2, "the rest": 9}, "states_at_the_fermi_level_per_eV_per_atom_of_its_element": {"Ba 5d": 0.44, "In 5s": 0.013, "In 5p": 1.31, "N 2p": 0.11}}, "structure": {"cell": {"a": 7.959, "c": 19.834}, "sites": [["Ba", "6h", 0.4898, 0.9796, 0.25], ["Ba", "12k", 0.1738, 0.3476, 0.0894], ["In", "2b", 0, 0, 0.25], ["In", "4f", "1/3", "2/3", 0.5752], ["N", "4f", "1/3", "2/3", 0.1612]], "relaxed_in": "r²SCAN", "starting_structure": "a calculated one from the Alexandria database"}, "ground_state": {"method": "r²SCAN", "program": "our DFT code", "energy_above_hull_meV_per_atom": 0, "magnetic_order": "ferromagnetic", "kind_of_order_is_decided_in_this_method": false}, "notes_on_the_results": {"notes": ["Within 1.5 eV of the Fermi level the density of states, per eV and atom and averaged over about 0.1 eV, is highest (1.52) at +1.40 eV. Within 1.5 eV of the Fermi level it is lowest (0.17) at the lower end of that range.", "The remaining notes are on the crystal's structure and ground state.", "The magnetic order is undecided, since the lowest states are too close to rank with confidence."]}, "run_times": {"this_property": ["Our DFT code, r²SCAN single point with density of states, 2 runs (28 atoms, 75 k-points, 400-point k-mesh for the density of states, spin-polarised): 2.6 to 6.7 min each on 16 vCPUs.", "Of these, the runs added for the analysis of the shells (methods run: r²SCAN) used 1.8 vCPU-hours.", "Of these, the runs added for the analysis of the Fermi level (methods run: r²SCAN) used 41 vCPU-minutes.", "A calculation may also rest on runs that weren't added for it."]}}